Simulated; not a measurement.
{"formula": "Pd5B2", "space_group": "C2/c", "property": "electric field gradients and quadrupole couplings", "method": {"name": "r²SCAN", "program": "dft", "known_error": "In our tests on 74 crystals, 83 quadrupole couplings of various elements lay typically 10% from the measured ones, and within 25% four times in five, though small ones can be far off."}, "notes": ["The gradients are for atoms at rest. Vzz is the tensor's principal value of largest size. A coupling is the size of eQVzz/h, for the isotope's tabulated quadrupole moment Q (Stone, IAEA, INDC(NDS)-0833, 2021). A site's number counts its element's sites in the structure's order."], "caution": "Some of these results are doubtful; see the notes after them.", "values": {"sites": {"Pd1": {"Vzz_1e21_V_per_m2": null}, "Pd2": {"Vzz_1e21_V_per_m2": null}, "Pd3": {"Vzz_1e21_V_per_m2": null}, "B": {"Vzz_1e21_V_per_m2": 0.55, "asymmetry": 0.48, "Vzz_axis": "at 85° to its shortest bond (to Pd)", "isotope": "11B", "quadrupole_coupling_size_MHz": 0.541, "highest_NQR_line_MHz": 0.281}}}, "structure": {"cell": {"a": 12.864, "b": 4.961, "c": 5.492, "beta": 97.1}, "sites": [["Pd", "4e", 0, 0.0689, 0.25], ["Pd", "8f", 0.0961, 0.4089, 0.9193], ["Pd", "8f", 0.2121, 0.0709, 0.3149], ["B", "8f", 0.1145, 0.2015, 0.5782]], "relaxed_in": "r²SCAN", "starting_structure": "a measured one from the Crystallography Open Database"}, "ground_state": {"method": "r²SCAN", "program": "dft", "energy_above_hull_meV_per_atom": 8, "magnetic_order": "none"}, "notes_on_the_results": {"notes": ["In 10²¹ V/m², Vzz comes out as −1.28 (asymmetry 0.47) at Pd1, +2.6 (asymmetry 0.39) at Pd2 and −2.29 (asymmetry 0.36) at Pd3. That isn't given as a value, since it's what is left of large parts that cancel, on which our codes have disagreed.", "By Löwdin's projections, B's p orbital along the axis of Vzz holds 0.78 electrons, and the two across it 0.83 each on average. These counts move charge from anions to cations, so they compare only between sites with like neighbours, and to about 0.03 electron. So small an imbalance says little about the gradient."]}, "run_times": {"this_property": ["r²SCAN single point with electric field gradients, 2 runs (14 atoms): 16 s (540 k-points) and 33 s (1,200 k-points) on 16 vCPUs (AMD EPYC).", "r²SCAN single point (14 atoms, 540 k-points): 25 s on 16 vCPUs (AMD EPYC).", "Together these used 20 vCPU-minutes."]}}